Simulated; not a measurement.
{"formula": "NaOsO4", "space_group": "I4_1/a", "property": "altermagnetism and spin splitting", "method": {"name": "r²SCAN", "program": "dft", "known_error": "Its classing of a given order agreed with a second analysis for all 137 antiferromagnets in our tests, so it is as sure as the calculated order and structure."}, "notes": ["In the calculated order, spins are opposed in all of the Os–Os pairs at 3.95 Å and in none at 5.26 Å. The real crystal's pattern can be another.", "The values leave out spin–orbit coupling.", "The remaining notes are on the crystal's structure and ground state.", "r²SCAN can choose the wrong magnetic order, or give one to a crystal that really has none."], "caution": "The crystal's structure or ground state is in some doubt; see the notes after the results.", "values": {"is_altermagnet": false, "largest_spin_moment_within_a_sphere_μB": 0.29}, "structure": {"origin_choice": 2, "cell": {"a": 5.262, "c": 11.786}, "sites": [["Na", "4a", 0, 0.25, 0.125], ["Os", "4b", 0, 0.25, 0.625], ["O", "16f", 0.1545, 0.01, 0.7001]], "relaxed_in": "r²SCAN", "starting_structure": "a calculated one, made by putting other elements into a structure from the Materials Project or the Crystallography Open Database and relaxing it with the learned potential PET-OMat"}, "ground_state": {"method": "r²SCAN", "program": "dft", "energy_above_hull_meV_per_atom": 0, "magnetic_order": "antiferromagnetic"}, "notes_on_the_results": {"notes": ["It isn't an altermagnet, since an inversion takes one spin's atoms to the other's, which makes the two spins' bands the same at every k-point. None of the orders that were searched is one.", "The remaining notes are on the crystal's structure and ground state.", "In r²SCAN, a gap as narrow as this crystal's is often half the real one, or less."]}}